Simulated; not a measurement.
{"formula": "K3GdV2O8", "space_group": "P2_1/m", "property": "Mössbauer parameters", "of": {"nucleus": "155Gd"}, "method": {"name": "r²SCAN", "program": "dft", "known_error": "In our tests its isomer shifts missed 17 measured ones by 0.02 mm/s on average, of a range of 0.7."}, "notes": ["The parameters are for atoms at rest. Velocities are for the γ ray of 86.5 keV. The coupling is eQVzz, for the ground level's tabulated quadrupole moment Q of +1270 mb (Stone, IAEA, INDC(NDS)-0833, 2021).", "The isomer shift is against a source in SmPd₃, from the density at the nucleus by a straight line that is fitted to the measured shifts of 17 sites. Thirteen of those sites are in closely related silicides, and none is in an oxide. In our tests on three metals, Vzz was 0.4 to 1.6 times the measured one.", "Spin–orbit coupling is left out, which can move the gradients at and beside Gd. In our tests it moved some heavy elements' by next to nothing, and Bi's in Bi₂Se₃ by over half.", "The gradients are those of the magnetic state, whose order, uneven filling of the orbitals or slight distortion can give a site a gradient or an asymmetry that the structure's symmetry forbids.", "The remaining notes are on the crystal's structure and ground state.", "In a wide-gap oxide of Ti, V, Nb, Ta, Mo or W, the gap in r²SCAN is typically 0 to 15% below the measured edge of absorption, by our tests.", "r²SCAN can choose the wrong magnetic order, or give one to a crystal that really has none."], "caution": "The crystal's structure or ground state is in some doubt; see the notes after the results.", "structure": {"cell": {"a": 7.499, "b": 5.91, "c": 9.796, "beta": 90.73}, "sites": [["K", "2e", -0.0027, 0.25, 0.3085], ["K", "2e", 0.1351, 0.25, 0.9163], ["K", "2e", 0.6886, 0.25, 0.5801], ["Gd", "2e", 0.4917, 0.25, 0.2112], ["V", "2e", 0.2622, 0.25, 0.5898], ["V", "2e", 0.6881, 0.25, 0.9244], ["O", "2e", 0.0391, 0.25, 0.5948], ["O", "2e", 0.3326, 0.25, 0.4237], ["O", "2e", 0.4701, 0.25, -0.0337], ["O", "2e", 0.7952, 0.25, 0.079], ["O", "4f", 0.2602, 0.5123, 0.1685], ["O", "4f", 0.3416, 0.0116, 0.6718]], "relaxed_in": "r²SCAN", "starting_structure": "a guess, made by putting other elements into another crystal's structure, and relaxing or resizing it with learned potentials"}, "values": {"sites": {"Gd": {"isomer_shift_mm_per_s": 0.58, "quadrupole_coupling_mm_per_s": -7.9, "Vzz_1e21_V_per_m2": -17.9, "asymmetry": 0.15, "Vzz_axis": "at 43° to its shortest bond (to O)"}}}, "ground_state": {"method": "r²SCAN", "program": "dft", "energy_above_hull_meV_per_atom": 0, "magnetic_order": "ferromagnetic", "kind_of_order_is_decided_in_this_method": false}, "notes_on_the_results": {"notes": ["No hyperfine field is given, since in our tests at Eu and Gd its contact part was 3 to 8 times the whole measured field.", "The remaining notes are on the crystal's structure and ground state.", "The crystal's relaxation moved far from the starting structure.", "The magnetic order is undecided, since the lowest states are too close to rank with confidence."]}, "run_times": {"this_property": ["r²SCAN single point with electric field gradients (28 atoms, 90 k-points, spin-polarised): 45 s on 16 vCPUs (Intel Xeon)."]}}